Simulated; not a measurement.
{"conductor": "Al3Sc (L12)", "grain_boundary": "asymmetric 33.6° boundary (-2 -13 5)/(-3 -3 2) (Σ33)", "series": ["Asymmetric high-angle grain boundaries in Al3Sc (L12)", "The asymmetric 33.6° boundary (-2 -13 5)/(-3 -3 2) (Σ33) in cubic conductors"], "method_of_the_energies": "Plane-wave PAW DFT in our DFT code, at 0 K, without vibrations or spin–orbit coupling. The periodic cell has 448 atoms, and two boundaries about 17 Å apart, which an inversion makes alike. r²SCAN relaxed its atoms (to 0.015 eV/Å, on a coarser mesh, and without the program's test for saddles) and its third vector. The energies are single points on a mesh of 12 k-points in the whole zone, in a single layer along the normal, with a Gaussian smearing of 0.15 eV extrapolated to none, and with the search for lower electronic states on. Those in PBEsol and RPBE are on r²SCAN's structures, scaled evenly to each method's own bulk volume. The plane waves fade out smoothly around 450 eV in r²SCAN, 450 eV in PBEsol and 450 eV in RPBE. The boundary's energy is the excess over the perfect crystal, on the same k-points in the plane, so that much of their error cancels.", "method_of_the_resistance": "Landauer transmission at zero bias between two semi-infinite perfect crystals, from plane-wave PAW DFT in our DFT code, in r²SCAN, PBEsol and LAK (the meta-GGA of Lebeda, Aschebrock and Kümmel), all on one structure. The junction's potential comes from a slab of 638 atoms, with about 15 Å or more of each crystal, k-points that span 38 Å or more, a Gaussian smearing of 0.1 eV and no search for lower electronic states. Each crystal's potential comes from a bulk run of its own. The plane waves fade out smoothly around 330 eV in r²SCAN, 300 eV in PBEsol and 570 eV in LAK. The conductance per area, G, is averaged over the electrons' energies at 300 K, with the atoms at rest, and is summed over 26 inequivalent k-points in r²SCAN, on a fixed mesh of 8×6. With G₁ and G₂ the perfect crystals' ballistic conductances, the specific resistance is 1/G − (1/G₁ + 1/G₂)/2, a formula that takes the arriving electrons' directions to be randomised. 1 fΩ m² is 10⁻¹⁵ Ω m². The junction is one boundary of the periodic cell, cut midway to the next on each side, and not relaxed again. The program's second, refined self-consistent run was left out.", "structure_found_by": "Learned potentials only proposed the structures. 4 independent searches, and one more from their best, made 8,439 trials on the learned NEP89 and PET-MAD-XS, many with annealing, that varied the grains' slide and the boundary's number of atoms, and exchanged unlike atoms, at the crystal's own composition. The learned PET-MAD ranked the best, and another learned potential annealed the lowest again. r²SCAN relaxed 23 candidates, and this is the lowest that ended soundly, as the relaxation's mesh ranked them. No larger repeat was tried, and the search kept the boundary to a layer about 10 Å thick.", "tests": "These tests began from our usual meshes, which have a single layer of k-points along the normal. We tested one randomly drawn high-angle boundary in each of nine conductors, in r²SCAN. Grains about 1.7 times as thick changed the energy by at most 3%. Outside MoSi2, they changed the resistance by 4% in Cu and by under 2% in the rest. In six, 18 Å of each crystal in place of 11, and a finer sum over k-points, each changed the resistance by under 1%. MoSi2's changed by 7% with a longer slab and by 2% with a finer sum. Searches twice as long, from other seeds, changed the energy by at most 1.9% for eight boundaries in elemental metals and eight in compounds, but two of their resistances by 5 and 9%. For one boundary each in CoAl, RhAl, IrAl, NiSi and NiSi2, 22 Å of each crystal in place of 15 changed the resistance by at most 0.4%, though a crystal's potential had strayed by up to 0.5 eV. On 15 ordered grain boundaries in 11 conductors, 25 Å of each crystal in the slab changed the resistance by at most 0.5%. As a second code, SIESTA with TBtrans repeated 21 of our smaller general boundaries and faults in PBEsol, on the same structures and by the same formula. Of those, 9 had guests, and all were drawn at random. Our DFT code's whole resistance differed from SIESTA's by a median 0.9%, and by at most 19%.", "lab_check": "We found no usable measurement of the resistance of a boundary or fault in such a compound. On elemental metals' clean boundaries this method missed its lab check, as in earlier studies, since real polycrystals resisted up to several times as much. These energies haven't been compared with measurements.", "geometry": {"chosen": "At random, from the boundaries with unlike planes on the two sides that fit a small periodic cell, are turned by over 15° and lie over 10° from a symmetric one, leaving out those near Σ3 to Σ11. It stands for a general boundary, but isn't a draw from a real film's.", "lower grain": {"plane": "(-2 -13 5)", "along_x": "[-1 -1 -3]"}, "upper grain": {"plane": "(-3 -3 2)", "along_x": "[-1 -1 -3]"}, "disorientation_deg": 33.6, "that_smallest_equivalent_rotation's_axis_from_the_boundary's_normal_deg": 90, "sigma": 33, "largest_strain_of_either_grain_in_the_plane_percent": 0.0, "r²SCAN_lattice_constants_A": [4.087, 4.087, 4.087]}, "doubts": ["Some of these results are doubtful; see the notes after them."], "energy_J_m2": {"r²SCAN": 1.21, "PBEsol": 1.19, "RPBE": 1.02}, "resistance": {"r²SCAN": {"specific_resistance_fOhm_m2": 1.93, "conductance_per_fOhm_m2": 0.2705, "perfect_crystal's_ballistic_conductance_per_fOhm_m2": {"lower grain": 0.577, "upper grain": 0.553}, "percent_of_channels_reflected": {"lower grain": 53.1, "upper grain": 51.1}, "percent_that_must_reflect_for_want_of_a_channel_at_the_same_wavevector_of_this_cell": {"lower grain": 7.0, "upper grain": 3.0}, "change_in_the_resistance_on_every_other_k_point_percent": -0.2}, "PBEsol": {"specific_resistance_fOhm_m2": 1.9, "conductance_per_fOhm_m2": 0.2729, "perfect_crystal's_ballistic_conductance_per_fOhm_m2": {"lower grain": 0.579, "upper grain": 0.555}, "percent_of_channels_reflected": {"lower grain": 52.9, "upper grain": 50.8}, "percent_that_must_reflect_for_want_of_a_channel_at_the_same_wavevector_of_this_cell": {"lower grain": 8.0, "upper grain": 4.0}, "change_in_the_resistance_on_every_other_k_point_percent": 0.4}, "LAK": {"specific_resistance_fOhm_m2": 1.95, "conductance_per_fOhm_m2": 0.2688, "perfect_crystal's_ballistic_conductance_per_fOhm_m2": {"lower grain": 0.575, "upper grain": 0.552}, "percent_of_channels_reflected": {"lower grain": 53.3, "upper grain": 51.3}, "percent_that_must_reflect_for_want_of_a_channel_at_the_same_wavevector_of_this_cell": {"lower grain": 7.0, "upper grain": 4.0}, "change_in_the_resistance_on_every_other_k_point_percent": 0.1}}, "its_range_across_methods_as_percent_of_their_mean": 2.4, "resistivity_that_one_such_boundary_across_a_line_every_10_nm_would_add_uOhm_cm": {"r²SCAN": 19.3, "PBEsol": 19.0, "LAK": 19.5}, "resistance_over_that_of_a_wall_that_scatters_every_electron_at_random": {"r²SCAN": 1.1, "PBEsol": 1.1, "LAK": 1.1}, "copper_by_the_same_methods": {"of": "the same boundary", "specific_resistance_fOhm_m2": {"r²SCAN": 0.208, "PBEsol": 0.207, "LAK": 0.214}, "this_one's_over_that": {"r²SCAN": 9.3, "PBEsol": 9.2, "LAK": 9.1}}, "another_form_of_this_boundary": {"about": "In r²SCAN, the highest form on which one of the searches ended, as the relaxation's mesh ranked them.", "energy_J_m2": 1.25, "specific_resistance_fOhm_m2": 2.14}, "the_boundary": {"about": "In r²SCAN, against the perfect crystal with as many atoms. An atom is disturbed if its dozen or so nearest neighbours lie, as a root mean square, over 0.29 Å from their places on either side, where one of the wrong element counts as missing.", "repeat's_area_A2": 235.0, "excess_volume_A3_per_A2": 0.52, "disturbed_atoms_per_nm2": 31.9, "thickness_of_their_layer_A": 9.0, "change_in_pairs_within_3.49_A_per_nm2": {"Al–Al": -9.8, "Al–Sc": -8.9, "Sc–Sc": 2.1}, "shortest_distances_A": {"Al–Al": {"here": 2.44, "in_the_bulk": 2.89}, "Al–Sc": {"here": 2.66, "in_the_bulk": 2.89}, "Sc–Sc": {"here": 3.16, "in_the_bulk": 4.09}}, "roomiest_hole's_distance_to_its_atoms_A": {"here": 2.37, "in_the_bulk": 2.04}}, "structure": {"repeat_in_the_plane_A": [[13.5538, 0.0, 0.0], [0.0, 17.338, 0.0]], "lower_crystal": {"fills_the_heights_below_A": -0.073, "vectors_A": [[-13.5538, 0.0, 0.0], [0.0, -17.338, 0.0], [-6.1608, 6.7426, 0.2904]], "atoms_A": [["Sc", 8.009, 7.224, 2.178], ["Al", 5.545, 6.261, 1.016], ["Al", 5.545, 8.669, 2.614], ["Al", 6.777, 8.669, 0.0]]}, "atoms_between_A": [["Al", 6.777, 8.669, 0.0], ["Al", 6.777, 0.0, 0.0], ["Al", 10.468, 3.364, 0.153], ["Sc", 10.45, 12.039, 0.169], ["Al", 0.62, 15.406, 0.284], ["Al", 0.611, 6.726, 0.3], ["Al", 4.326, 10.128, 0.416], ["Sc", 4.322, 1.437, 0.44], ["Al", 8.011, 4.804, 0.574], ["Al", 7.995, 13.495, 0.594], ["Al", 11.699, 16.871, 0.715], ["Sc", 11.69, 8.186, 0.727], ["Al", 1.854, 11.565, 0.847], ["Al", 1.847, 2.907, 0.894], ["Al", 5.557, 6.261, 0.994], ["Sc", 5.547, 14.931, 1.035], ["Al", 9.222, 9.626, 1.174], ["Al", 9.216, 0.979, 1.176], ["Al", 12.934, 13.005, 1.265], ["Sc", 12.92, 4.31, 1.322], ["Al", 3.093, 7.696, 1.433], ["Al", 3.094, 16.358, 1.48], ["Al", 6.776, 2.414, 1.606], ["Sc", 6.762, 11.097, 1.631], ["Al", 10.454, 14.46, 1.735], ["Al", 10.49, 5.751, 1.811], ["Al", 0.631, 9.122, 1.841], ["Sc", 0.627, 0.481, 1.892], ["Al", 4.311, 3.866, 2.012], ["Al", 4.319, 12.541, 2.069], ["Sc", 8.026, 7.203, 2.214], ["Al", 7.989, 15.91, 2.225], ["Al", 11.692, 10.578, 2.29], ["Al", 11.709, 1.937, 2.346], ["Al", 1.821, 5.303, 2.491], ["Sc", 1.836, 13.951, 2.493], ["Al", 5.564, 8.679, 2.621], ["Al", 5.574, -0.017, 2.675], ["Al", 9.214, 12.053, 2.771], ["Sc", 9.24, 3.357, 2.812], ["Al", 12.924, 15.405, 2.899], ["Al", 12.973, 6.652, 2.935], ["Sc", 3.096, 10.109, 3.002], ["Al", 3.09, 1.445, 3.012], ["Al", 6.773, 4.806, 3.17], ["Al", 6.767, 13.528, 3.293], ["Sc", 10.462, 16.883, 3.298], ["Al", 10.484, 8.135, 3.346], ["Al", 0.61, 11.539, 3.445], ["Al", 0.589, 2.977, 3.551], ["Sc", 4.292, 6.297, 3.596], ["Al", 4.323, 14.903, 3.735], ["Al", 8.005, 9.645, 3.816], ["Sc", 11.696, 12.985, 3.82], ["Al", 7.999, 0.993, 3.9], ["Al", 11.786, 4.285, 4.081], ["Al", 1.858, 16.318, 4.09], ["Al", 1.818, 7.592, 4.11], ["Sc", 5.476, 2.415, 4.203], ["Al", 5.539, 11.12, 4.277], ["Sc", 12.958, 9.082, 4.318], ["Al", 9.269, 14.485, 4.346], ["Al", 12.923, 0.426, 4.449], ["Al", 9.24, 5.688, 4.453], ["Al", 2.956, 3.934, 4.633], ["Al", 3.07, 12.465, 4.69], ["Al", 6.756, 7.218, 4.799], ["Al", 10.47, 10.564, 4.956], ["Sc", 6.835, 15.926, 5.025], ["Al", 10.531, 1.91, 5.043], ["Al", 0.52, 13.942, 5.096], ["Al", 4.306, 17.269, 5.169], ["Al", 4.332, 8.691, 5.196], ["Sc", 8.053, 12.112, 5.456], ["Al", 7.929, 3.344, 5.467], ["Sc", 1.858, 1.437, 5.488], ["Al", 11.796, 6.578, 5.551], ["Al", 1.775, 10.039, 5.558], ["Al", 11.681, 15.501, 5.579], ["Al", 5.53, 4.911, 5.58], ["Al", 9.432, 16.931, 5.921], ["Sc", 9.222, 8.083, 5.921], ["Al", 5.515, 13.501, 5.946], ["Al", 12.828, 11.464, 6.015], ["Al", 6.766, 9.652, 6.312], ["Al", 10.611, 13.119, 6.33], ["Sc", 2.879, 14.693, 6.448], ["Sc", 0.459, 4.441, 6.515], ["Al", 2.995, 6.023, 6.543], ["Al", 12.775, 1.825, 6.683], ["Al", 0.557, 7.553, 6.694], ["Al", 0.499, 16.54, 6.711], ["Al", 11.819, 9.022, 6.734], ["Sc", 10.519, 4.282, 6.814], ["Sc", 4.283, 11.07, 7.0], ["Al", 1.555, 12.194, 7.057], ["Al", 3.028, 3.237, 7.267], ["Al", 2.937, 8.594, 7.435], ["Al", 3.041, 17.303, 7.468], ["Sc", 5.411, 1.545, 7.497], ["Sc", 5.478, 7.26, 7.516], ["Al", 7.962, 5.701, 7.536], ["Al", 5.321, 15.888, 7.572], ["Al", 7.636, 14.353, 7.739], ["Sc", 12.915, 14.097, 7.85], ["Al", 7.772, -0.014, 7.929], ["Al", 5.413, 4.377, 7.954], ["Al", 7.972, 2.939, 8.088], ["Al", 10.31, 1.438, 8.11], ["Al", 7.391, 11.574, 8.138], ["Al", 7.897, 8.482, 8.34], ["Al", 10.341, 7.159, 8.397], ["Sc", 10.202, 15.802, 8.418], ["Sc", 10.162, 10.196, 8.527], ["Al", 9.844, 13.009, 8.672], ["Al", 12.677, 5.817, 8.762], ["Al", 12.658, 17.248, 8.872], ["Al", 12.893, 11.425, 8.873], ["Al", 12.583, 3.108, 8.918], ["Al", 12.82, 8.696, 9.072], ["Al", 1.634, 15.785, 9.176], ["Sc", 1.559, 1.522, 9.189], ["Al", 1.587, 4.369, 9.308], ["Al", 1.731, 10.13, 9.324], ["Sc", 1.667, 7.18, 9.41], ["Al", 4.164, 14.432, 9.549], ["Sc", 1.738, 12.967, 9.595], ["Al", 4.129, 8.719, 9.809], ["Al", 4.169, 0.058, 9.811], ["Al", 4.124, 2.896, 9.827], ["Al", 4.154, 5.824, 9.84], ["Al", 4.172, 11.596, 9.916], ["Al", 6.586, 1.465, 10.195], ["Al", 6.552, 13.023, 10.223], ["Sc", 6.597, 15.911, 10.228], ["Al", 6.577, 7.2, 10.284], ["Sc", 6.64, 4.351, 10.326], ["Sc", 6.561, 10.067, 10.339], ["Al", 9.047, 0.018, 10.573], ["Al", 9.118, 2.936, 10.584], ["Al", 9.095, 5.762, 10.591], ["Al", 9.028, 14.487, 10.727], ["Al", 8.983, 11.539, 10.746], ["Al", 9.066, 8.669, 10.764], ["Al", 11.519, 15.854, 10.985], ["Sc", 11.508, 12.968, 11.038], ["Al", 11.458, 4.349, 11.058], ["Sc", 11.502, 1.43, 11.069], ["Al", 11.503, 10.104, 11.116], ["Sc", 11.505, 7.219, 11.132], ["Al", 0.418, 0.022, 11.446], ["Al", 0.385, 14.472, 11.472], ["Al", 0.393, 2.903, 11.486], ["Al", 0.379, 5.755, 11.524], ["Al", 0.435, 8.648, 11.588], ["Al", 0.415, 11.529, 11.591], ["Sc", 2.877, 15.881, 11.919], ["Al", 2.857, 1.448, 11.93], ["Sc", 2.858, 4.352, 11.968], ["Al", 2.887, 7.228, 12.007], ["Sc", 2.876, 10.106, 12.045], ["Al", 2.904, 13.002, 12.06], ["Al", 5.342, 14.455, 12.391], ["Al", 5.337, 0.006, 12.399], ["Al", 5.339, 2.877, 12.418], ["Al", 5.348, 5.772, 12.45], ["Al", 5.354, 11.558, 12.461], ["Al", 5.346, 8.654, 12.467], ["Sc", 7.815, 1.441, 12.817], ["Al", 7.803, 15.903, 12.845], ["Al", 7.835, 4.326, 12.866], ["Sc", 7.809, 13.013, 12.883], ["Sc", 7.814, 7.217, 12.896], ["Al", 7.797, 10.112, 12.921], ["Al", 10.274, -0.005, 13.239], ["Al", 10.281, 14.443, 13.265], ["Al", 10.286, 2.873, 13.268], ["Al", 10.277, 5.772, 13.29], ["Al", 10.274, 11.56, 13.299], ["Al", 10.279, 8.662, 13.326], ["Sc", 12.741, 15.907, 13.662], ["Al", 12.742, 1.445, 13.689], ["Al", 12.723, 13.006, 13.704], ["Sc", 12.739, 4.323, 13.729], ["Al", 12.738, 7.208, 13.739], ["Sc", 12.737, 10.101, 13.739], ["Al", 1.647, 0.006, 14.123], ["Al", 1.645, 2.885, 14.138], ["Al", 1.644, 14.466, 14.146], ["Al", 1.648, 5.772, 14.172], ["Al", 1.648, 11.557, 14.184], ["Al", 1.649, 8.66, 14.203], ["Al", 4.11, 15.904, 14.578], ["Sc", 4.107, 1.444, 14.584], ["Al", 4.109, 4.327, 14.605], ["Sc", 4.121, 13.014, 14.611], ["Sc", 4.116, 7.216, 14.624], ["Al", 4.116, 10.111, 14.635], ["Al", 6.578, 0.01, 15.023], ["Al", 6.576, 14.463, 15.028], ["Al", 6.58, 2.887, 15.033], ["Al", 6.582, 11.559, 15.065], ["Al", 6.583, 5.77, 15.068], ["Al", 6.58, 8.66, 15.074], ["Sc", 9.045, 15.901, 15.451], ["Al", 9.047, 1.445, 15.458], ["Al", 9.055, 13.008, 15.465], ["Sc", 9.049, 4.329, 15.472], ["Al", 9.046, 7.214, 15.497], ["Sc", 9.041, 10.11, 15.497], ["Al", 11.506, 0.009, 15.876], ["Al", 11.509, 14.457, 15.879], ["Al", 11.505, 11.56, 15.896], ["Al", 11.505, 2.884, 15.904], ["Al", 11.503, 5.771, 15.92], ["Al", 11.507, 8.661, 15.926], ["Al", 0.421, 15.901, 16.31], ["Sc", 0.419, 1.448, 16.32], ["Sc", 0.414, 13.007, 16.325], ["Al", 0.416, 10.105, 16.346], ["Al", 0.419, 4.329, 16.348], ["Sc", 0.416, 7.211, 16.358], ["Al", 2.876, 14.462, 16.758], ["Al", 2.882, 0.004, 16.758], ["Al", 2.882, 11.557, 16.779], ["Al", 2.882, 2.888, 16.779], ["Al", 2.888, 8.653, 16.801], ["Al", 2.882, 5.772, 16.8]], "upper_crystal": {"fills_the_heights_above_A": 16.997, "vectors_A": [[0.0, 5.7793, 0.0], [-13.5538, 0.0, 0.0], [4.9287, -2.8897, 0.8713]], "atoms_A": [["Sc", 5.346, 10.112, 17.215], ["Al", 2.882, 8.668, 16.779], ["Al", 2.882, 11.557, 16.779], ["Al", 4.114, 10.112, 14.601]]}}, "notes_on_the_results": {"doubts": ["Fewer than two of the independent searches ended on a form that r²SCAN puts within 0.03 J/m² of this one, so a lower one may well exist.", "In r²SCAN another form, within 0.04 J/m² of this one, resists 11% more."]}, "run_times": ["r²SCAN relaxation of the bulk, in our DFT code (4 atoms): 6 s on 16 vCPUs (AMD EPYC).", "search for the boundary's low forms, on the learned potentials NEP89, PET-MAD-XS and PET-MAD, 5 runs: 10,250 to 10,399 s each on 32 vCPUs (AMD EPYC, Intel Xeon).", "anneals by molecular dynamics, and relaxations with a learned potential, and not DFT, 3 runs (424 to 448 atoms): 760 to 802 s each on one shared H100.", "r²SCAN relaxation of a form of the boundary, in our DFT code, 4 runs (448 atoms): 299 to 376 s each on 32 vCPUs (AMD EPYC 9755, Intel Xeon).", "r²SCAN single points of the grains' perfect crystals, in our DFT code, 2 runs (4 atoms): 9 to 69 s each on 16 vCPUs (Intel Xeon 6975P-C, Intel Xeon Platinum 8488C).", "r²SCAN relaxation of a form of the boundary, in our DFT code, 19 runs (424 to 448 atoms): 14 to 26 s each on one H100.", "r²SCAN single point of the bicrystal, in our DFT code, 2 runs (448 atoms): 77 to 79 s each on one H100.", "PBEsol relaxation of the bulk, in our DFT code (4 atoms): 6 s on 16 vCPUs (AMD EPYC).", "PBEsol single point of the bicrystal, in our DFT code (448 atoms): 25 s on one H100.", "PBEsol single points of the grains' perfect crystals, in our DFT code (4 atoms): 116 s on 16 vCPUs (Intel Xeon).", "RPBE relaxation of the bulk, in our DFT code (4 atoms): 6 s on 16 vCPUs (AMD EPYC).", "RPBE single point of the bicrystal, in our DFT code (448 atoms): 44 s on one H100.", "RPBE single points of the grains' perfect crystals, in our DFT code (4 atoms): 70 s on 16 vCPUs (AMD EPYC 9755).", "r²SCAN transmission in our DFT code, 2 runs (638 atoms): 472 to 475 s each on one H100.", "PBEsol transmission in our DFT code (638 atoms): 418 s on one H100.", "LAK transmission in our DFT code (638 atoms): 1,371 s on one H100."]}